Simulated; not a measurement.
{"formula": "Zn3BeS4", "space_group": "I-42m", "property": "point defect", "of": {"defect": "F on S's site"}, "method": {"name": "r²SCAN supercell at one k-point, searched from several starting structures in PBEsol, corrected for its size, and set against HSE06's band edges", "program": "VASP 6.6.1, with our DFT code for the band edges and the permittivity, and pydefect 0.10.1 for the correction", "known_error": "Twenty donors' levels were 0.15 eV from measured ones on average, but the seven deeper than 0.1 eV were 0.4 off and the worst 1.4; formation energies were 0.5 eV off for Schottky and Frenkel pairs, nearly all in halides, and a like calculation of neutral oxygen vacancies was 0.8 eV off."}, "notes": ["Charges from +1 to −3 were calculated, in a supercell of 48 atoms whose images lie 9.8 Å apart. There, at one mean-value k-point, away from Γ, VASP relaxed 18 defect structures with PBEsol, and then, with r²SCAN, the best at each charge that the defect held. A relaxation stops, often at its first step in the second functional, once it is predicted to gain under 4 meV more in the first or 8 meV in the second, and that gain is counted. One that runs out of steps may have up to 50 meV left. The size correction (after Kumagai and Oba) uses a static permittivity of 8.2 to 8.3 by axis.", "The remaining notes are on the crystal's structure and ground state.", "The gap in r²SCAN is typically 20 to 30% too narrow, by our tests."], "caution": "Some of these results are doubtful; see the notes after them.", "structure": {"cell": {"a": 5.262, "c": 10.485}, "sites": [["Zn", "2a", 0, 0, 0], ["Zn", "4d", 0, 0.5, 0.25], ["Be", "2b", 0, 0, 0.5], ["S", "8i", 0.2329, 0.2329, 0.382]], "relaxed_in": "r²SCAN", "starting_structure": "a calculated one from the Alexandria database"}, "values": {"host_band_gap_eV": 4.0, "stable_charges": [1, -1], "transition_levels": [{"charges": "+1/-1", "above_valence_band_eV": 2.49, "below_conduction_band_eV": 1.51}], "formation_energy_with_fermi_level_at_valence_band_top_eV": {"+1": -0.06, "0": 2.74, "-1": 4.92, "-2": 9.14, "-3": 13.05}, "formation_energy_with_fermi_level_in_mid_gap_eV": 1.94, "growth_for_these_energies": {"favours_the_defect": "most", "chemical_potentials_from_elements_at_0_K_eV": {"F": -5.01, "S": -1.96}, "in_equilibrium_with": ["the phases into which the crystal would decompose, in its place", "elemental Zn", "solid ZnS from the Materials Project", "solid BeF₂ from the Materials Project"]}, "capture_of_a_carrier": {"charge_before": -1, "captures": "hole", "zero_phonon_line_eV": 2.18, "relaxation_energy_eV": 1.01, "mean_phonon_energy_meV": 24, "huang_rhys_factor": 41.6, "classical_barrier_to_nonradiative_capture_eV": 0.34, "emission_peak_if_radiative_eV": 1.17, "emission_width_at_300_K_eV": 0.56}}, "ground_state": {"method": "r²SCAN", "program": "our DFT code", "energy_above_hull_meV_per_atom": 12, "magnetic_order": "none"}, "notes_on_the_results": {"notes": ["Aligned by the mean electrostatic potential, HSE06's valence-band top lies 0.46 eV below r²SCAN's, and its conduction-band bottom 0.16 eV above r²SCAN's, whose gap is 3.38 eV with the supercell's settings. Unless it is said below, a deep level stays put while those edges move, so its depth changes by that edge's shift.", "The level (+1/−1) takes more than one electron at once (negative U), and there the charge 0 lies 0.31 eV higher.", "At a charge of +1, it has 1 Be at 1.56 Å and 1 Zn at 2.40 Å, where S had 1 Be at 2.13 Å and 3 Zn at 2.33 Å (of which 2 Zn are now 2.91 to 3.13 Å away), and lies 0.5 Å off the site. At a charge of −1, it has 1 Be at 1.51 Å and 1 Zn at 2.15 Å, where S had 1 Be at 2.13 Å and 3 Zn at 2.33 Å (of which 2 Zn are now 2.66 to 2.81 Å away), and lies 1.0 Å off the site.", "At a charge of −3 it or the atoms near it can rearrange, but the best such structure that was found misses being stable by 0.13 eV where it comes nearest: it has 1 Be at 1.47 Å and 1 Zn at 2.35 Å, where S had 1 Be at 2.13 Å and 3 Zn at 2.33 Å (of which 2 Zn are now 2.61 to 2.80 Å away), and lies 1.1 Å off the site, and 2 Zn atoms have moved 1.1 to 1.4 Å towards the defect's site.", "These energies put the crystal 12 meV per atom above its competing phases of other formulas, which is within the functional's error, so it is taken as level with them, which narrows the chemical potentials' range or fixes them.", "At a charge of −1 the defect can capture a hole from the valence-band top, which frees 2.18 eV. The atoms then move, by 6.0 amu^½ Å in mass-weighted distance, and give 1.01 eV to phonons, so the emission peaks at 1.17 eV. Of that relaxation, 0.13 eV is the correction for the cell's size, mostly for the ions' polarisation beyond it. The motion and its forces are only those within the cell. By the forces that set off that motion, the phonons' mean energy is 24 meV, and so the Huang–Rhys factor is 42. That makes the band 0.37 eV wide at half its height in the cold, and 0.56 eV at 300 K. The two states' parabolas cross 0.34 eV up, which is the classical barrier to capture without light. Any error in HSE06's gap passes into these energies. This capture is at the level (0/−1), 2.18 eV above the valence-band top and 1.82 eV below the conduction-band bottom. That isn't among the levels above, since the state at a charge of 0 misses being stable by 0.31 eV where it comes nearest. In that state, with one unpaired electron and 46% of the atoms' spin on two Zn, it has 1 Be at 1.54 Å and 1 Zn at 2.24 Å, where S had 1 Be at 2.13 Å and 3 Zn at 2.33 Å (of which 2 Zn are now 2.69 to 2.82 Å away), and lies 0.7 Å off the site. Stiff modes rule the phonons' mean energy, so the Huang–Rhys factor is a lower bound. In our tests in GaN, this method's emission peaks were 0.15 to 0.9 eV too low.", "F₂ is taken as no richer than at 1000 K and 1 bar, and all else is at 0 K. With the Fermi level less than 0.06 eV above the valence-band top its energy is below zero, so it would form until it had pushed the Fermi level back.", "The size correction reaches 2.3 eV, so the energy at a charge of −3 is less sure. Only the nearest neighbours are listed, so longer bonds may be left out. HSE06 often makes so wide a gap too narrow, by a few tenths of an eV or, in the widest, by over 2 eV, so levels may lie further from one edge or both than is given, and one just inside the true gap may be missed. The edges' error also passes into the formation energies of charged states, and of those with a shallow or localised carrier."]}, "run_times": {"this_property": ["Our DFT code, r²SCAN single point (8 atoms, 75 k-points): 5 s on 4 vCPUs (AMD EPYC).", "Our DFT code, HSE06 single point with band energies (8 atoms, 32 k-points, bands at 1 k-point): 16 s on 16 vCPUs (AMD EPYC).", "Our DFT code, r²SCAN single point with band energies (8 atoms, 147 k-points, bands at 4 k-points): 6 s on 4 vCPUs (AMD EPYC).", "Our DFT code, r²SCAN DFPT Γ-point phonons, permittivity and Born charges with their ground state (8 atoms, 75 k-points, further k-points of its own for the field's response): 39 s on 4 vCPUs (AMD EPYC).", "pydefect, finite-size charge corrections, 20 runs: 1 to 4 s each on 4 vCPUs (AMD EPYC), summing to 40 s.", "Its runs, timed or not, include those on the perfect crystal, and any on an element, but not those behind its hull of competing phases."]}}